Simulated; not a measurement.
{"formula": "C4H8Cl2N8Zn", "space_group": "P-1", "property": "effective masses", "method": {"name": "r²SCAN+rVV10 without spin–orbit coupling or phonons, as the bare bands' conductivity masses, averaged over each edge's carriers at 300 K", "program": "The DFT code and BoltzTraP2 26.3.1"}, "notes": ["A carrier's mass is the harmonic mean over directions.", "The distance to the next band is the least at one k-point, among the states within 0.1 eV of the edge.", "A density-of-states mass gives the effective density of states at 300 K, and can lie under the conductivity mass where a band isn't parabolic.", "Values are capped at 50 mₑ. A heavier mass is only rough, and the interpolation's noise can make it far too light.", "Coordinates of k are in the reciprocal axes of the conventional cell.", "The remaining notes are on the crystal's structure and ground state.", "In a crystal of molecules, the gap in r²SCAN+rVV10 was typically 35 to 45% narrower than by G₀W₀ in our tests."], "structure": {"cell": {"a": 5.052, "b": 8.684, "c": 12.185, "alpha": 88.68, "beta": 86.1, "gamma": 86.34}, "sites": [["Zn", "2i", 0.0278, 0.2578, 0.266], ["C", "2i", 0.198, 0.7715, 0.0469], ["C", "2i", 0.3095, 0.028, 0.7018], ["C", "2i", 0.3882, 0.8026, 0.3671], ["C", "2i", 0.4841, 0.1756, 0.0898], ["N", "2i", 0.0358, 0.1824, 0.9049], ["N", "2i", 0.1929, 0.9158, 0.7076], ["N", "2i", 0.264, 0.901, 0.4383], ["N", "2i", 0.2936, 0.1998, 0.1482], ["N", "2i", 0.306, 0.8664, 0.9699], ["N", "2i", 0.3132, 0.635, 0.0751], ["N", "2i", 0.317, 0.6581, 0.3652], ["N", "2i", 0.4155, 0.1572, 0.706], ["H", "2i", 0.1256, 0.8619, 0.4946], ["H", "2i", 0.1197, 0.2424, 0.8409], ["H", "2i", 0.1231, 0.0788, 0.9277], ["H", "2i", 0.1779, 0.6202, 0.4211], ["H", "2i", 0.2206, 0.5697, 0.1341], ["H", "2i", 0.2955, 0.0152, 0.4335], ["H", "2i", 0.4446, 0.5793, 0.3262], ["H", "2i", 0.4913, 0.3895, 0.9432], ["Cl", "2i", 0.2044, 0.2932, 0.4291], ["Cl", "2i", 0.1969, 0.5265, 0.7901]], "relaxed_in": "r²SCAN+rVV10", "starting_structure": "a calculated one from the Open Quantum Materials Database"}, "values": {"electron_mass_mₑ": 4.4, "electron_masses_by_direction_mₑ": {"at 3° from a": 1.8, "at 4° from the normal to the ac plane": 9.9, "normal to the ab plane": "over 50"}, "electron_density_of_states_mass_mₑ": 4.7, "effective_density_of_conduction_states_at_300_K_per_cm3": 2.5e+20, "conduction_bottom_at": "zone-boundary point k = (0.5, 0.5, 0)", "distance_to_the_next_conduction_band_eV": 0.02, "hole_mass_mₑ": 19, "hole_masses_by_direction_mₑ": {"at 28° from [110]": 11, "at 2° from [1−10]": 17, "at 2° from the normal to the ab plane": "over 50"}, "hole_density_of_states_mass_mₑ": 8.9, "effective_density_of_valence_states_at_300_K_per_cm3": 6.7e+20, "valence_top_at": "zone-boundary point k = (0, 0.5, 0)", "distance_to_the_next_valence_band_eV": 0.02}, "ground_state": {"method": "r²SCAN+rVV10", "program": "dft", "energy_above_hull_meV_per_atom": 101, "magnetic_order": "none"}, "notes_on_the_results": {"notes": ["Electrons, whose edge lies at the zone-boundary point k = (0.5, 0.5, 0): 1.76 mₑ at 3° from a, 9.90 at 4° from the normal to the ac plane and 110 normal to the ab plane, with a harmonic mean of 4.41. Their density-of-states mass, with all bands and valleys, is 4.69 mₑ. At the edge's own wavevector, the next band lies 0.13 eV higher. Among the states within 0.1 eV of the edge, that vertical distance falls to about 0.02 eV.", "Holes, whose edge lies at the zone-boundary point k = (0, 0.5, 0): 11.2 mₑ at 28° from [110], 16.7 at 2° from [1−10] and 91 at 2° from the normal to the ab plane, with a harmonic mean of 18.8. Their density-of-states mass, with all bands and valleys, is 8.94 mₑ. At the edge's own wavevector, the next band lies 0.13 eV lower. Among the states within 0.1 eV of the edge, that vertical distance falls to about 0.02 eV."], "on_the_method": {"known_error": "We have no test on crystals of molecules or on bands as narrow as its electrons' and holes', whose masses depend strongly on the functional, and whose real carriers often hop as small polarons."}}, "run_times": {"this_property": ["r²SCAN+rVV10 single point with band energies, 4 runs (46 atoms, 20 k-points): from 20 s (bands at 55 k-points) to 78 s (bands at 320 k-points) on 16 vCPUs (Intel Xeon), summing to 3.3 min.", "BoltzTraP2, band interpolation and Boltzmann transport (46 atoms, 10 bands, 302 irreducible k-points): 3 s on 4 vCPUs (AMD EPYC).", "Together these used 54 vCPU-minutes."]}}